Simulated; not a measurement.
{"formula": "GdRh3B", "space_group": "Pm-3m", "property": "Mössbauer parameters", "of": {"nucleus": "155Gd"}, "method": {"name": "r²SCAN", "program": "dft", "known_error": "In our tests its isomer shifts missed 17 measured ones by 0.02 mm/s on average, of a range of 0.7."}, "notes": ["The parameters are for atoms at rest. Velocities are for the γ ray of 86.5 keV.", "The isomer shift is against a source in SmPd₃, from the density at the nucleus by a straight line that is fitted to the measured shifts of 17 sites. Thirteen of those sites are in closely related silicides, and none is in an oxide.", "The remaining notes are on the crystal's structure and ground state.", "r²SCAN can choose the wrong magnetic order in a metal."], "structure": {"cell": {"a": 4.193}, "sites": [["Gd", "1a", 0, 0, 0], ["Rh", "3c", 0, 0.5, 0.5], ["B", "1b", 0.5, 0.5, 0.5]], "relaxed_in": "r²SCAN", "starting_structure": "a measured one from the Crystallography Open Database"}, "values": {"sites": {"Gd": {"isomer_shift_mm_per_s": 0.12, "quadrupole_coupling_mm_per_s": 0}}}, "ground_state": {"method": "r²SCAN", "program": "dft", "energy_above_hull_meV_per_atom": 0, "magnetic_order": "ferromagnetic"}, "notes_on_the_results": {"notes": ["No hyperfine field is given, since in our tests at Eu and Gd its contact part was 3 to 8 times the whole measured field."]}, "run_times": {"this_property": ["r²SCAN single point with electric field gradients, 2 runs (5 atoms, spin-polarised): 31 s (2,916 k-points) and 49 s (5,488 k-points) on 4 vCPUs (AMD EPYC)."]}}